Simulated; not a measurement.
{"formula": "ZrTi5Rh6", "space_group": "Cmmm", "property": "Bader charges", "method": {"name": "r²SCAN, with Bader's analysis of the density", "program": "our DFT code", "known_error": "In our tests on over 100 crystals, our DFT code's and VASP's mean charges of an element differed by 0.01 e in the median, and by about 0.3 e at most, in perchlorates, where our DFT code's match a calculation with all the electrons."}, "notes": ["Sites are numbered by element in the order of the structure's list, and are given only where an element's atoms differ by 0.05 e or more.", "A Bader charge is not an oxidation state: in a salt it's usually smaller, and in an alloy it also counts how the atoms share the space.", "Our own script averages the atoms' charges, and gives any maximum of the density on a bond between two like atoms of a non-metal or metalloid to those atoms.", "Electrons between the atoms, as in an electride, count as an atom's unless the density has a maximum there.", "The remaining notes are on the crystal's structure and ground state.", "r²SCAN can give a metal moments that are too large, or that the real one lacks, and can choose the wrong order."], "values": {"mean_charges_e": {"Zr": 1.59, "Ti": 1.4, "Rh": -1.43}, "charges_of_unlike_sites_e": {"Ti1": 1.48, "Ti2": 1.28, "Ti3": 1.49}, "mean_basin_volumes_Å3": {"Zr": 13.4, "Ti": 9.8, "Rh": 20.2}}, "structure": {"cell": {"a": 4.216, "b": 12.6, "c": 6.913}, "sites": [["Zr", "2a", 0, 0, 0], ["Ti", "2d", 0, 0, 0.5], ["Ti", "4i", 0, 0.3225, 0], ["Ti", "4j", 0, 0.3339, 0.5], ["Rh", "4l", 0, 0.5, 0.2702], ["Rh", "8n", 0, 0.168, 0.2751]], "relaxed_in": "r²SCAN", "starting_structure": "a calculated one from the Alexandria database"}, "ground_state": {"method": "r²SCAN", "program": "our DFT code", "energy_above_hull_meV_per_atom": 31, "magnetic_order": "ferromagnetic"}, "run_times": {"this_property": ["Our DFT code, r²SCAN single point with Bader charges (12 atoms, 480 k-points, spin-polarised): 50 s on 16 vCPUs (AMD EPYC)."]}}